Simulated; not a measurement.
{"formula": "Y2Se5", "space_group": "Cmcm", "property": "orbital make-up of the electronic states", "method": {"name": "r²SCAN+rVV10, with Löwdin's projections of the states", "program": "our DFT code", "known_error": "In our tests on 61 crystals, our DFT code and VASP agreed within 0.05 eV on a centre and 1 point on a share nine times in ten, but another choice of orbitals often changes a share by 10 to 60% of itself, and typically moves a centre by 0.1 eV, or by 0.3 for an early metal's d and 0.7 for a metal's p."}, "notes": ["Our DFT code projects the states on free atoms' orbitals, made orthogonal by Löwdin's method, and our own script averages over energy, so counts and shares are approximate.", "A shell's centre is the mean energy of the middle 80% of its filled states, over all its element's atoms, and its marks are the means around their 10% and 90% points. Its count includes its share of the bonds, so a formally empty shell has one too.", "Energies are from the Fermi level, and states are counted down to −17 eV. A shell may have gaps between its marks, so its centre is a mean and needn't be a level. Weight in a distant band can pull a mark far out, and the centre too.", "Densities of states are of both spins, and are converged to about 5%, except beside narrow peaks and in dips. Those at the Fermi level are averaged over about 0.1 eV, so beside a steep edge they take in its tail.", "The rest of the states lies in shells that aren't named, such as most elements' outer s, or in no orbital, as between the atoms. Most metals' empty p shells aren't projected on, so their neighbours' counts and shares take in part of that weight.", "The d shell of Y is wide enough to take in part of the neighbours' states, so its weight in the filled states and at the Fermi level can be too high.", "These states are calculated without spin–orbit coupling, which would split Se 4p."], "structure": {"cell": {"a": 3.945, "b": 40.982, "c": 3.97}, "sites": [["Y", "4c", 0, 0.0996, 0.25], ["Y", "4c", 0, 0.3071, 0.25], ["Se", "4c", 0, 0.1738, 0.25], ["Se", "4c", 0, 0.3791, 0.25], ["Se", "4c", 0, 0.5429, 0.25], ["Se", "4c", 0, 0.75, 0.25], ["Se", "4c", 0, 0.9569, 0.25]], "relaxed_in": "r²SCAN+rVV10", "starting_structure": "a calculated one from the Alexandria database"}, "values": {"filled_shells": {"Y 4d": {"electrons_per_atom": 1.9, "centre_eV": null, "lower_mark_eV": null, "upper_mark_eV": -1.5}, "Se 4p": {"electrons_per_atom": 4.4, "centre_eV": -3.19, "lower_mark_eV": -5.7, "upper_mark_eV": -1.2}}, "states_at_the_fermi_level_per_eV_per_atom": 0.14, "mean_states_per_eV_per_atom_in_ranges_from_the_fermi_level": {"−1.5 to 0 eV": 0.35, "−0.3 to 0 eV": 0.15, "0 to 0.3 eV": 0.15, "0 to 1.5 eV": 0.17}, "shares_at_the_fermi_level_percent": {"Se 4p": 87, "Y 4d": 5, "the rest": 8}, "states_at_the_fermi_level_per_eV_per_atom_of_its_element": {"Y 4d": 0.025, "Se 4p": 0.17}}, "ground_state": {"method": "r²SCAN+rVV10", "program": "our DFT code", "energy_above_hull_meV_per_atom": 17, "magnetic_order": "none"}, "notes_on_the_results": {"notes": ["Part of Y 4d lies far down, among the s bands, which pull its lower mark down to −12.5 eV, and can pull its centre too, which comes out at −4.02 eV, so neither is given as a value.", "Within 1.5 eV of the Fermi level the density of states, per eV and atom and averaged over about 0.1 eV, is highest (0.69) at the lower end of that range. Within 1.5 eV of the Fermi level it is lowest (0.14) at the Fermi level."]}, "run_times": {"this_property": ["Our DFT code, r²SCAN+rVV10 single point with density of states (14 atoms, 9×9×9 k-mesh, 17×17×17 k-mesh for the density of states): 2.6 min on 16 vCPUs (AMD EPYC)."]}}